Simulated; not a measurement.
{"formula": "C21H17N", "space_group": "P-1", "property": "Bader charges", "method": {"name": "r²SCAN+rVV10, with Bader's analysis of the density", "program": "our DFT code", "known_error": "In our tests on over 100 crystals, our DFT code's and VASP's mean charges of an element differed by 0.01 e in the median, and by about 0.3 e at most, in perchlorates, where our DFT code's match a calculation with all the electrons."}, "notes": ["Sites are numbered by element in the order of the structure's list, and are given only where an element's atoms differ by 0.05 e or more.", "A Bader charge is not an oxidation state: in a salt it's usually smaller, and in an alloy it also counts how the atoms share the space.", "Our own script averages the atoms' charges, and gives any maximum of the density on a bond between two like atoms of a non-metal or metalloid to those atoms.", "The remaining notes are on the crystal's structure and ground state.", "In a crystal of molecules, the gap in r²SCAN+rVV10 was typically 35 to 45% narrower than by G₀W₀ in our tests."], "values": {"mean_charges_e": {"C": 0.03, "H": 0.04, "N": -1.28}, "charges_of_unlike_sites_e": {"C1": -0.01, "C2": -0.01, "C3": -0.02, "C4": -0.02, "C5": -0.02, "C6": -0.05, "C7": -0.03, "C8": -0.04, "C9": 0.36, "C10": -0.03, "C11": -0.03, "C12": -0.03, "C13": -0.03, "C14": -0.03, "C15": -0.03, "C16": 0.77, "C17": -0.03, "C18": -0.02, "C19": -0.03, "C20": -0.02, "C21": -0.04, "H1": -0.01, "H2": 0.03, "H3": 0.01, "H4": 0.05, "H5": 0.05, "H6": 0.02, "H7": 0.02, "H8": 0.05, "H9": 0.04, "H10": 0.04, "H11": 0.04, "H12": 0.06, "H13": 0.05, "H14": 0.05, "H15": 0.08, "H16": 0.06, "H17": 0.06}, "mean_basin_volumes_Å3": {"C": 10.6, "H": 7.0, "N": 16.1}}, "structure": {"cell": {"a": 8.391, "b": 8.765, "c": 10.205, "alpha": 79.03, "beta": 79.49, "gamma": 89.39}, "sites": [["C", "2i", 0.0094, 0.2361, 0.4879], ["C", "2i", 0.0269, 0.7378, 0.6436], ["C", "2i", 0.0818, 0.365, 0.2415], ["C", "2i", 0.0909, 0.8628, 0.4076], ["C", "2i", 0.1569, 0.3103, 0.5153], ["C", "2i", 0.1616, 0.814, 0.6655], ["C", "2i", 0.2005, 0.9283, 0.0258], ["C", "2i", 0.2045, 0.7678, 0.0704], ["C", "2i", 0.2282, 0.9349, 0.4299], ["C", "2i", 0.2623, 0.9119, 0.5607], ["C", "2i", 0.2596, 0.2911, 0.8726], ["C", "2i", 0.3116, 0.434, 0.7905], ["C", "2i", 0.3205, 0.9984, 0.9201], ["C", "2i", 0.3261, 0.6798, 0.0108], ["C", "2i", 0.3474, 0.1607, 0.8505], ["C", "2i", 0.4472, 0.9866, 0.2498], ["C", "2i", 0.4435, 0.9097, 0.8606], ["C", "2i", 0.4473, 0.7507, 0.9048], ["C", "2i", 0.4492, 0.4462, 0.6892], ["C", "2i", 0.4618, 0.6848, 0.3333], ["C", "2i", 0.4865, 0.1719, 0.7476], ["H", "2i", 0.0265, 0.3908, 0.151], ["H", "2i", 0.0609, 0.8866, 0.3069], ["H", "2i", 0.1105, 0.4749, 0.2688], ["H", "2i", 0.1061, 0.9961, 0.0736], ["H", "2i", 0.1121, 0.7109, 0.1533], ["H", "2i", 0.1503, 0.4374, 0.4971], ["H", "2i", 0.1723, 0.2705, 0.6199], ["H", "2i", 0.1527, 0.2822, 0.9518], ["H", "2i", 0.1969, 0.3081, 0.2154], ["H", "2i", 0.1883, 0.7975, 0.7674], ["H", "2i", 0.2656, 0.2813, 0.4483], ["H", "2i", 0.2444, 0.5374, 0.8046], ["H", "2i", 0.3265, 0.5553, 0.0473], ["H", "2i", 0.3667, 0.9705, 0.5792], ["H", "2i", 0.3552, 0.6738, 0.4124], ["H", "2i", 0.4589, 0.3171, 0.1434], ["H", "2i", 0.4868, 0.5589, 0.6265], ["N", "2i", 0.3258, 0.037, 0.3233]], "relaxed_in": "r²SCAN+rVV10", "starting_structure": "a measured one from the Crystallography Open Database"}, "ground_state": {"method": "r²SCAN+rVV10", "program": "our DFT code", "energy_above_hull_meV_per_atom": 158, "magnetic_order": "none"}, "run_times": {"this_property": ["Our DFT code, r²SCAN+rVV10 single point with Bader charges (78 atoms, 60 k-points): 48 s on 16 vCPUs (AMD EPYC)."]}}